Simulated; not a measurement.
{"material": "Pnma NiSi(011) on Cmcm Pd₃Te₂(110)", "family": "joints between two conductors", "design": {"substrate": "Pd3Te2", "film": "NiSi", "fit": 1}, "method": "One abrupt interface between two stoichiometric slabs in vacuum, at 0 K, with the film strained to the substrate. Indices are on the axes of each space group's standard setting. Each crystal was relaxed beforehand in r²SCAN+rVV10 in VASP. The learned potential PET-MAD ranked its faces and endings, and with D3 chose the arrangement, and but for magnetic metals and some other magnets set the film's thinning and inner displacements and each slab's far face, which DFT holds as they are. r²SCAN+rVV10 in our DFT code (PAW, 480 eV, dipole correction) relaxed up to 6 Å on each side of the interface, and the same atoms of each slab alone, for up to three pairs of endings. The values are those of the pair with the highest work of separation less the cost of its two cuts, which is the potential's less what the bare slabs gain in DFT.", "check_against_measurements": {"summary": "The works were compared with published values for 30 pairs. The 6 pairs of solid elements, whose values rest on estimated surface energies, were 0.27 J/m² off (root mean square), but the 24 of a metal on a carbide, nitride or boride, mostly measured as liquid drops and then raised by 28% (the median by which the solid metals' calculated surface energies exceed their liquids' measured surface tensions), were 1.3 J/m² too high on average, and their differences hardly beat predicting none (1.15 against 1.26 J/m²). The work functions of 41 faces, nearly all of elements, were 0.31 eV off, and 0.11 eV too low on average. Works between other compounds, and the distance, are unchecked. About a fifth of the library was added after this comparison: most of its magnets, ordered alloys and semimetals, every crystal of over 24 atoms, and those with Pr, Nd or a noble gas.", "properties": {"work of separation": {"bar": "missed, with an error in a change of 1.18 J/m², against a bar of 0.45 and 1.44 for predicting no change", "least_change_taken_as_resolved": "1.45 J/m²"}, "contact potential": {"bar": "missed, with an error in a change of 0.41 eV, against a bar of 0.30 and 0.82 for predicting no change", "least_change_taken_as_resolved": "0.45 eV"}}}, "warnings": ["Nothing tests how far the two crystals would react in time, or whether this interface could be grown. Other faces, endings or oxygen contents can give very different values."], "caution": "Some of these results are doubtful; see the notes after them.", "substrate": {"formula": "Pd3Te2", "space_group": "Cmcm", "lattice_lengths_A": [3.875, 12.691, 7.969], "face": "(110)", "cells_in_the_ending": 1, "outer_planes_before_relaxing": "Pd₂Te, Pd₂ at 0.9 Å, Pd₂Te at 1.6 Å, Te₂ at 2.7 Å", "on_the_relaxed_bare_face": "each element's outermost atom lies at a depth of 0.0 Å for Te and 0.9 Å for Pd", "bare_work_function_eV": 4.95}, "film": {"formula": "NiSi", "space_group": "Pnma", "lattice_lengths_A": [5.109, 3.329, 5.567], "face": "(011)", "cells_in_the_ending": 1, "outer_planes_before_relaxing": "Si₂, Ni₂ at 0.8 Å, Ni₂ at 1.1 Å, Si₂ at 1.9 Å", "on_the_relaxed_bare_face": "each element's outermost atom lies at a depth of 0.0 Å for Si and 0.8 Å for Ni", "note": "The lattice lengths are the unstrained crystal's, and the bare levels the strained film's.", "bare_work_function_eV": 4.84}, "fit": "3 cells of NiSi(011) on 2 of Pd₃Te₂(110), with [01-1] along [1-10], in 105.7 Å² and 200 atoms; the film is strained by +4.0% and +2.3% in the plane and −2.4% along its normal", "values": {"work_of_separation_J_per_m2": 2.33, "shortest_distance_across_A": 2.31, "contact_potential_eV": -0.12}, "standard_errors": {}, "definitions": {"work_of_separation_J_per_m2": "The energy to part the interface into two relaxed slabs, with the film still strained.", "shortest_distance_across_A": "The shortest distance between an atom of the substrate and one of the film.", "contact_potential_eV": "The film's work function less the substrate's, on the bare faces that join."}, "search": ["the learned potential PET-MAD, with D3's dispersion, relaxed 48 placings of 3 pairs of endings, and has a work of separation of 2.51 J/m² for this one", "Pd₃Te₂ ends, before relaxing and in one cell of its face, in Pd₂Te, Pd₂ at 0.9 Å, Pd₂Te at 1.6 Å, Te₂ at 2.7 Å", "NiSi ends, before relaxing and in one cell of its face, in Si₂, Ni₂ at 0.8 Å, Ni₂ at 1.1 Å, Si₂ at 1.9 Å"], "other_endings": ["in the same DFT with Pd₃Te₂ ending in Te, Pd₂Te at 1.2 Å, Pd₂ at 1.9 Å, Pd₂Te at 2.6 Å (the cut goes through a plane of Te₂, and leaves it partly filled, with Te), which ranks 0.47 J/m² behind: contact potential −0.02 eV and work of separation 1.81 J/m², with a bare work function of 4.86 eV for Pd₃Te₂ and Si–Pd nearest across (its joined cell's furthest atom, of Pd, moved 2.73 Å; less sure, for a rearranged joined cell)", "in the same DFT with Pd₃Te₂ ending in Te₂, Pd₂Te at 1.2 Å, Pd₂ at 1.9 Å, Pd₂Te at 2.6 Å, which ranks 0.90 J/m² behind: contact potential +0.18 eV and work of separation 1.42 J/m², with a bare work function of 4.66 eV for Pd₃Te₂ and Si–Pd nearest across (its joined cell's furthest atom, of Pd, moved 2.09 Å; less sure, for a rearranged joined cell and the start of a reaction or of mixing)"], "bonding": "shortest distance across 2.31 Å (Si–Pd, the film's atom first); contacts within 1.17 times their covalent radii and 0.7 Å of both atoms' shortest: Si–Pd 18.0 per nm² at 2.31–2.65 Å, Ni–Pd 18.0 per nm² at 2.51–3.06 Å, Ni–Te 2.8 per nm² at 2.56–2.89 Å, Si–Te 0.9 per nm² at 2.57 Å", "structure": {"cell_A": [[6.635, 0.0, 0.0], [0.0, 15.939, 0.0], [0.0, 0.0, 40.96]], "symbols": "Te Te Te Pd Pd Pd Pd Pd Pd Te Te Te Te Pd Pd Pd Pd Pd Pd Te Te Te Te Pd Pd Pd Pd Pd Pd Te Te Te Te Pd Pd Pd Pd Pd Pd Te Te Te Te Pd Pd Pd Pd Pd Pd Te Te Te Te Pd Pd Pd Pd Pd Pd Te Te Te Te Pd Pd Pd Pd Pd Pd Te Te Te Te Pd Pd Pd Pd Pd Pd Te Si Si Ni Ni Ni Ni Si Si Si Si Ni Ni Ni Ni Si Si Si Si Ni Ni Ni Ni Si Si Si Si Ni Ni Ni Ni Si Si Si Si Ni Ni Ni Ni Si Si Si Si Ni Ni Ni Ni Si Si Si Si Ni Ni Ni Ni Si Si Si Si Ni Ni Ni Ni Si Si Si Si Ni Ni Ni Ni Si Si Si Si Ni Ni Ni Ni Si Si Si Si Ni Ni Ni Ni Si Si Si Si Ni Ni Ni Ni Si Si Si Si Ni Ni Ni Ni Si Si Si Si Ni Ni Ni Ni Si Si Si Si Ni Ni Ni Ni Si Si", "substrate_atoms": 80, "positions_from_the_learned_potential_A": [[4.23, 3.9, 6.8], [4.24, 0.08, 6.8], [0.9, 5.98, 7.3], [1.92, 0.44, 8.05], [1.92, 3.56, 8.06], [3.44, 5.98, 8.28], [4.26, 2.0, 8.65], [5.88, 7.43, 8.91], [5.88, 4.54, 8.9], [0.22, 1.99, 9.33], [3.42, 4.02, 10.4], [3.42, 15.91, 10.4], [6.51, 5.97, 11.2], [0.86, 0.54, 11.57], [0.87, 3.44, 11.57], [2.43, 5.98, 12.08], [3.23, 1.99, 12.32], [4.81, 7.43, 12.81], [4.81, 4.52, 12.81], [5.76, 1.99, 13.09], [2.26, 3.98, 14.05], [2.26, 0.0, 14.05], [5.4, 5.98, 15.01], [6.35, 0.54, 15.3], [6.35, 3.44, 15.3], [1.29, 5.95, 15.88], [2.07, 1.96, 16.15], [3.65, 7.49, 16.43], [3.76, 4.67, 16.8], [4.65, 2.08, 16.8], [1.19, 3.96, 17.73], [1.22, 15.9, 17.85], [4.54, 6.43, 18.79], [5.42, 0.56, 18.78], [5.99, 3.21, 19.65], [6.55, 5.81, 20.47], [1.08, 1.28, 20.91], [2.35, 7.21, 20.15], [2.97, 4.39, 19.79], [3.7, 1.83, 20.35], [4.23, 11.87, 6.8], [4.24, 8.05, 6.8], [0.9, 13.95, 7.3], [1.92, 8.41, 8.05], [1.92, 11.53, 8.06], [3.44, 13.95, 8.28], [4.26, 9.96, 8.65], [5.88, 15.4, 8.91], [5.88, 12.51, 8.9], [0.22, 9.96, 9.33], [3.42, 11.99, 10.4], [3.42, 7.94, 10.4], [6.51, 13.94, 11.2], [0.86, 8.51, 11.57], [0.87, 11.41, 11.57], [2.43, 13.95, 12.08], [3.23, 9.96, 12.32], [4.81, 15.4, 12.81], [4.81, 12.49, 12.81], [5.76, 9.96, 13.09], [2.26, 11.95, 14.05], [2.26, 7.97, 14.05], [5.4, 13.95, 15.01], [6.35, 8.51, 15.3], [6.35, 11.41, 15.3], [1.26, 13.98, 15.92], [2.07, 9.95, 16.16], [3.7, 15.46, 16.4], [3.65, 12.44, 16.35], [4.69, 9.94, 16.79], [1.12, 11.93, 17.71], [1.16, 7.91, 17.73], [4.57, 13.79, 18.49], [6.33, 8.73, 20.08], [5.48, 11.16, 18.96], [6.49, 14.5, 20.24], [0.99, 11.62, 20.65], [2.84, 15.18, 20.0], [3.72, 12.61, 20.68], [3.18, 10.1, 19.84], [1.95, 12.01, 34.16], [5.27, 11.24, 34.16], [3.94, 12.92, 33.5], [0.62, 15.63, 33.5], [6.61, 12.87, 33.25], [3.29, 10.38, 33.25], [1.94, 13.95, 32.71], [5.25, 14.61, 32.71], [3.29, 11.98, 31.56], [6.61, 11.27, 31.57], [5.26, 13.0, 30.94], [1.94, 15.56, 30.94], [1.35, 12.94, 30.63], [4.66, 10.3, 30.64], [3.32, 13.92, 29.89], [6.63, 14.64, 29.89], [4.84, 11.99, 28.93], [1.51, 11.25, 28.93], [0.19, 12.98, 28.21], [3.51, 15.58, 28.21], [2.92, 12.92, 27.85], [6.25, 10.31, 27.85], [4.92, 13.91, 27.13], [1.61, 14.65, 27.13], [6.44, 11.98, 26.17], [3.11, 11.25, 26.17], [1.77, 12.95, 25.4], [5.1, 15.6, 25.47], [4.5, 12.88, 25.19], [1.16, 10.33, 25.13], [6.43, 13.9, 24.41], [3.17, 14.67, 24.57], [1.21, 11.94, 23.36], [4.63, 11.26, 23.35], [3.2, 13.0, 23.09], [6.55, 15.47, 22.75], [5.93, 12.9, 22.43], [2.62, 10.3, 22.45], [1.57, 13.78, 21.62], [4.56, 14.64, 21.77], [1.95, 1.38, 34.16], [5.27, 0.61, 34.16], [3.94, 2.3, 33.5], [0.62, 5.0, 33.5], [6.61, 2.24, 33.25], [3.29, 15.69, 33.25], [1.94, 3.32, 32.71], [5.25, 3.98, 32.71], [3.29, 1.35, 31.56], [6.61, 0.64, 31.57], [5.26, 2.37, 30.94], [1.94, 4.93, 30.94], [1.35, 2.32, 30.63], [4.66, 15.61, 30.64], [3.32, 3.3, 29.89], [6.63, 4.01, 29.89], [4.84, 1.36, 28.93], [1.51, 0.63, 28.93], [0.19, 2.35, 28.21], [3.51, 4.96, 28.21], [2.92, 2.29, 27.85], [6.25, 15.63, 27.85], [4.92, 3.28, 27.13], [1.61, 4.02, 27.13], [6.44, 1.37, 26.16], [3.1, 0.66, 26.17], [1.75, 2.35, 25.34], [5.07, 4.95, 25.4], [4.45, 2.3, 25.13], [1.15, 15.65, 25.1], [6.41, 3.27, 24.4], [3.09, 4.03, 24.36], [1.13, 1.37, 23.32], [4.64, 0.66, 23.4], [3.2, 2.33, 22.81], [6.53, 4.96, 22.91], [5.79, 2.46, 22.36], [2.59, 15.6, 22.63], [1.05, 3.69, 21.33], [4.75, 4.41, 21.49], [1.95, 6.69, 34.16], [5.27, 5.93, 34.16], [3.94, 7.61, 33.5], [0.62, 10.32, 33.5], [6.61, 7.56, 33.25], [3.29, 5.06, 33.25], [1.94, 8.63, 32.71], [5.25, 9.3, 32.71], [3.29, 6.66, 31.56], [6.61, 5.95, 31.57], [5.26, 7.69, 30.94], [1.94, 10.24, 30.94], [1.35, 7.63, 30.63], [4.66, 4.99, 30.64], [3.32, 8.61, 29.89], [6.63, 9.32, 29.89], [4.84, 6.68, 28.93], [1.51, 5.94, 28.93], [0.19, 7.67, 28.21], [3.51, 10.27, 28.21], [2.92, 7.61, 27.85], [6.25, 5.0, 27.85], [4.92, 8.59, 27.13], [1.61, 9.33, 27.13], [6.42, 6.67, 26.17], [3.11, 5.93, 26.16], [1.78, 7.66, 25.46], [5.08, 10.28, 25.45], [4.48, 7.61, 25.12], [1.13, 5.0, 25.17], [6.46, 8.62, 24.47], [3.14, 9.35, 24.45], [1.29, 6.63, 23.45], [4.5, 5.95, 23.4], [3.22, 7.72, 22.81], [6.57, 10.17, 22.72], [5.92, 7.55, 22.57], [2.62, 5.03, 22.36], [1.27, 8.5, 21.8], [4.65, 9.23, 21.79]], "relaxed_positions_A": [[4.23, 3.9, 6.8], [4.24, 0.08, 6.8], [0.9, 5.98, 7.3], [1.92, 0.44, 8.05], [1.92, 3.56, 8.06], [3.44, 5.98, 8.28], [4.26, 2.0, 8.65], [5.88, 7.43, 8.91], [5.88, 4.54, 8.9], [0.22, 1.99, 9.33], [3.42, 4.02, 10.4], [3.42, 15.91, 10.4], [6.51, 5.97, 11.2], [0.86, 0.54, 11.57], [0.87, 3.44, 11.57], [2.43, 5.98, 12.08], [3.23, 1.99, 12.32], [4.81, 7.43, 12.81], [4.81, 4.52, 12.81], [5.76, 1.99, 13.09], [2.26, 3.98, 14.05], [2.26, 0.0, 14.05], [5.4, 5.98, 15.01], [6.35, 0.54, 15.3], [6.35, 3.44, 15.3], [1.31, 5.97, 15.83], [2.09, 2.0, 16.09], [3.65, 7.48, 16.42], [3.8, 4.67, 16.85], [4.65, 2.09, 16.81], [1.23, 4.0, 17.67], [1.25, 15.93, 17.77], [4.54, 6.47, 18.81], [5.49, 0.62, 18.81], [6.01, 3.28, 19.62], [6.51, 5.84, 20.5], [1.07, 1.28, 20.88], [2.33, 7.22, 20.17], [2.96, 4.43, 19.8], [3.74, 1.85, 20.38], [4.23, 11.87, 6.8], [4.24, 8.05, 6.8], [0.9, 13.95, 7.3], [1.92, 8.41, 8.05], [1.92, 11.53, 8.06], [3.44, 13.95, 8.28], [4.26, 9.96, 8.65], [5.88, 15.4, 8.91], [5.88, 12.51, 8.9], [0.22, 9.96, 9.33], [3.42, 11.99, 10.4], [3.42, 7.94, 10.4], [6.51, 13.94, 11.2], [0.86, 8.51, 11.57], [0.87, 11.41, 11.57], [2.43, 13.95, 12.08], [3.23, 9.96, 12.32], [4.81, 15.4, 12.81], [4.81, 12.49, 12.81], [5.76, 9.96, 13.09], [2.26, 11.95, 14.05], [2.26, 7.97, 14.05], [5.4, 13.95, 15.01], [6.35, 8.51, 15.3], [6.35, 11.41, 15.3], [1.28, 13.97, 15.88], [2.08, 9.96, 16.13], [3.73, 15.47, 16.44], [3.66, 12.45, 16.37], [4.69, 9.95, 16.79], [1.13, 11.93, 17.69], [1.18, 7.92, 17.69], [4.58, 13.83, 18.5], [6.28, 8.7, 20.1], [5.52, 11.2, 18.97], [6.47, 14.51, 20.26], [1.0, 11.65, 20.7], [2.83, 15.22, 20.01], [3.68, 12.64, 20.66], [3.21, 10.12, 19.84], [1.96, 12.0, 34.18], [5.27, 11.23, 34.19], [3.94, 12.92, 33.53], [0.62, 15.62, 33.53], [6.61, 12.86, 33.27], [3.3, 10.37, 33.27], [1.94, 13.94, 32.74], [5.26, 14.6, 32.74], [3.29, 11.97, 31.59], [6.61, 11.26, 31.59], [5.27, 12.99, 30.96], [1.95, 15.55, 30.96], [1.35, 12.94, 30.66], [4.67, 10.29, 30.66], [3.32, 13.91, 29.91], [6.63, 14.63, 29.91], [4.84, 11.98, 28.95], [1.52, 11.24, 28.96], [0.2, 12.97, 28.23], [3.51, 15.57, 28.24], [2.93, 12.91, 27.88], [6.25, 10.3, 27.87], [4.92, 13.9, 27.15], [1.61, 14.64, 27.15], [6.45, 11.99, 26.18], [3.11, 11.25, 26.18], [1.78, 12.95, 25.4], [5.09, 15.59, 25.48], [4.51, 12.89, 25.2], [1.15, 10.32, 25.15], [6.45, 13.9, 24.39], [3.16, 14.67, 24.57], [1.16, 11.94, 23.33], [4.59, 11.24, 23.35], [3.17, 12.98, 23.09], [6.52, 15.49, 22.75], [5.87, 12.9, 22.45], [2.57, 10.28, 22.53], [1.56, 13.81, 21.62], [4.51, 14.63, 21.8], [1.96, 1.37, 34.18], [5.27, 0.6, 34.19], [3.94, 2.29, 33.53], [0.62, 5.0, 33.53], [6.61, 2.23, 33.27], [3.3, 15.68, 33.27], [1.94, 3.31, 32.74], [5.26, 3.97, 32.74], [3.29, 1.34, 31.59], [6.61, 0.63, 31.59], [5.27, 2.36, 30.96], [1.95, 4.92, 30.96], [1.35, 2.31, 30.66], [4.67, 15.6, 30.66], [3.32, 3.29, 29.91], [6.63, 4.0, 29.91], [4.84, 1.36, 28.95], [1.52, 0.62, 28.96], [0.2, 2.34, 28.23], [3.51, 4.95, 28.24], [2.93, 2.28, 27.88], [6.25, 15.62, 27.87], [4.92, 3.27, 27.15], [1.61, 4.01, 27.15], [6.43, 1.36, 26.17], [3.09, 0.64, 26.19], [1.74, 2.34, 25.36], [5.07, 4.94, 25.42], [4.43, 2.29, 25.18], [1.14, 15.64, 25.12], [6.4, 3.24, 24.39], [3.09, 4.01, 24.38], [1.13, 1.38, 23.3], [4.61, 0.66, 23.41], [3.18, 2.33, 22.84], [6.51, 4.93, 22.93], [5.78, 2.44, 22.33], [2.55, 15.6, 22.66], [1.04, 3.69, 21.31], [4.75, 4.42, 21.48], [1.96, 6.68, 34.18], [5.27, 5.92, 34.19], [3.94, 7.6, 33.53], [0.62, 10.31, 33.53], [6.61, 7.55, 33.27], [3.3, 5.05, 33.27], [1.94, 8.62, 32.74], [5.26, 9.29, 32.74], [3.29, 6.65, 31.59], [6.61, 5.94, 31.59], [5.27, 7.68, 30.96], [1.95, 10.23, 30.96], [1.35, 7.62, 30.66], [4.67, 4.98, 30.66], [3.32, 8.6, 29.91], [6.63, 9.31, 29.91], [4.84, 6.67, 28.95], [1.52, 5.93, 28.96], [0.2, 7.66, 28.23], [3.51, 10.26, 28.24], [2.93, 7.6, 27.88], [6.25, 4.99, 27.87], [4.92, 8.58, 27.15], [1.61, 9.32, 27.15], [6.42, 6.66, 26.18], [3.1, 5.92, 26.17], [1.78, 7.64, 25.46], [5.08, 10.27, 25.46], [4.47, 7.59, 25.16], [1.12, 4.98, 25.19], [6.46, 8.6, 24.47], [3.14, 9.32, 24.48], [1.26, 6.62, 23.43], [4.49, 5.95, 23.41], [3.19, 7.7, 22.84], [6.53, 10.15, 22.73], [5.9, 7.55, 22.57], [2.61, 5.0, 22.4], [1.25, 8.51, 21.8], [4.6, 9.22, 21.8]], "largest_force_eV_per_A": 0.017}, "notes_on_the_results": {"warnings": ["The joined cell has rearranged, moving an atom of Pd in Pd₃Te₂ by 2.0 Å, and another search could end elsewhere."]}, "run_times": ["structure search with the learned potential PET-MAD and D3 (200 atoms): 594 s on 16 vCPUs (AMD EPYC).", "r²SCAN+rVV10 relaxation of a slab in our DFT code, 7 runs (80 to 200 atoms): 119 to 2,448 s each on 16 vCPUs (AMD EPYC, Intel Xeon).", "r²SCAN+rVV10 single point of a slab in our DFT code, 7 runs (80 to 200 atoms): 82 to 760 s each on 16 vCPUs (AMD EPYC, Intel Xeon)."]}